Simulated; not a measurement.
{"material": "amorphous Al₀.₅La₀.₅O₁.₂₉N₀.₁₄ on 4H-SiC", "family": "amorphous insulators on GaN and silicon carbide", "design": {"channel": "4H-SiC", "host": "Al", "guest": "La", "share": 0.5, "nitrogen": 0.1}, "what": "one periodic stack of amorphous Al₀.₅La₀.₅O₁.₂₉N₀.₁₄ and 4H-SiC(0001), with two interfaces", "formula": "Al20La20C120H24N6O63Si120", "method": "Quenched from the melt with the learned potential PET-MAD, and partly relaxed in r²SCAN with the channel's inner planes held. The barriers use this stack's line-up, HSE06 edges for the channel, and dielectric-dependent PBE0 edges for the vibrating glass. The channel is two mirrored halves, whose backs are capped with hydrogen and face each other across a gap.", "check_against_measurements": {"summary": "Barriers for holes were compared with 18 photoemission values from three groups, mostly of simple oxides on GaN. A change of insulator within one group's values was 0.63 eV off, against 1.03 eV for predicting no change, but among the metal oxides alone it was hardly better than predicting no change. Barriers for electrons failed the same check (1.6 eV off, no better than no change), and oxynitrides, the interface's own dipole and the other properties are unchecked.", "properties": {"barrier for holes": {"bar": "missed, with an error in a change of 0.63 eV, where 0.5 was allowed and predicting no change gives 1.03", "least_change_taken_as_resolved": "0.65 eV"}}, "failed": {"barrier for electrons": "an error in a change of 1.63 eV, against a bar of 0.50 and 1.60 for predicting no change"}}, "known_limit": "Against 12 measured cases on GaN and SiC, ten of this method's conduction edges were within about 0.8 eV, as often high as low. MgO's was about 3 eV too low, and that of an oxide of Al and Ti 1.5 eV too high. So a change in the barrier for electrons between insulators was no better than predicting none.", "caveats": ["By our own rule, a cell is partly crystallised if its cations' strongest Bragg peak is over half a perfect crystal's. Glassy ones have 0.15 to 0.4 of it, and some lie between.", "The hybrid's gaps of these glasses can miss those of real films by about 2 eV either way. Silica's is 9.9 eV against a measured 8.9 (Afanas'ev and Stesmans, 2000), and MgO's barriers on GaN are 2.3 eV for holes and 0.1 for electrons, against a measured 1.2 and 2.8 (Supardan and colleagues, 2019)."], "against_photoemission": "This very pair wasn't compared. In the check's Al₂O₃ on 4H-SiC, the insulator's conduction edge over the channel's valence edge is 0.82 eV below one group's measured value, and the barrier for holes is 0.71 eV above one group's measured value. In the check's Al₂Hf₂O₇ on 4H-SiC, the insulator's conduction edge over the channel's valence edge is 0.24 eV below one group's measured value, and the barrier for holes is 1.01 eV above one group's measured value. Nitrogen moves the valence edge, and this design may miss by another amount.", "quench_ps": 13.8, "partly_crystallised": false, "strongest_bragg_peak_of_the_cations": 0.258, "barriers_ev": {"electrons": 0.476, "holes": 1.543}, "r2scan_gap_at_one_k_point_ev": 3.019, "largest_force_left_ev_angstrom": 0.035, "structure_from_learned_potential": {"lattice_angstrom": [[9.228, 5.328, 0.0], [-9.228, 5.328, 0.0], [0.0, 0.0, 45.491]], "sites_fractional": [["Si", 0.9989, 0.4995, 0.6009], ["Si", 0.165, 0.8369, 0.6009], ["Si", 0.9978, 0.0017, 0.6033], ["Si", 0.1641, 0.3323, 0.6038], ["Si", 0.3283, 0.6679, 0.6026], ["Si", 0.3364, 0.1666, 0.6041], ["Si", 0.4981, 0.499, 0.6001], ["Si", 0.6632, 0.8309, 0.6031], ["Si", 0.4991, 0.9996, 0.6017], ["Si", 0.6677, 0.3357, 0.6036], ["Si", 0.8304, 0.6659, 0.6021], ["Si", 0.8316, 0.1669, 0.6028], ["C", 0.1646, 0.6683, 0.5877], ["C", 0.3332, 0.0011, 0.5882], ["C", 0.1677, 0.1669, 0.5902], ["C", 0.3295, 0.5001, 0.5895], ["C", 0.4973, 0.8318, 0.5889], ["C", 0.4997, 0.3324, 0.5883], ["C", 0.6656, 0.6669, 0.588], ["C", 0.831, 0.9994, 0.5892], ["C", 0.6667, 0.1683, 0.5891], ["C", 0.8325, 0.5007, 0.5886], ["C", 0.9962, 0.8349, 0.5891], ["C", 0.9992, 0.3323, 0.5886], ["Si", 0.1666, 0.6671, 0.5466], ["Si", 0.3335, 0.0005, 0.547], ["Si", 0.167, 0.1668, 0.5478], ["Si", 0.332, 0.4997, 0.5472], ["Si", 0.4994, 0.833, 0.5472], ["Si", 0.4999, 0.3325, 0.5471], ["Si", 0.6668, 0.667, 0.5467], ["Si", 0.8329, 0.9999, 0.5474], ["Si", 0.6669, 0.1673, 0.5473], ["Si", 0.8327, 0.4998, 0.547], ["Si", 0.9989, 0.8337, 0.5471], ["Si", 0.9999, 0.3328, 0.5471], ["C", 0.1667, 0.5, 0.5333], ["C", 0.3333, 0.8333, 0.5333], ["C", 0.1667, 1.0, 0.5333], ["C", 0.3333, 0.3333, 0.5333], ["C", 0.5, 0.6667, 0.5333], ["C", 0.5, 0.1667, 0.5333], ["C", 0.6667, 0.5, 0.5333], ["C", 0.8333, 0.8333, 0.5333], ["C", 0.6667, 1.0, 0.5333], ["C", 0.8333, 0.3333, 0.5333], ["C", 0.0, 0.6667, 0.5333], ["C", 0.0, 0.1667, 0.5333], ["Si", 0.1667, 0.5, 0.4917], ["Si", 0.3333, 0.8333, 0.4917], ["Si", 0.1667, 1.0, 0.4917], ["Si", 0.3333, 0.3333, 0.4917], ["Si", 0.5, 0.6667, 0.4917], ["Si", 0.5, 0.1667, 0.4917], ["Si", 0.6667, 0.5, 0.4917], ["Si", 0.8333, 0.8333, 0.4917], ["Si", 0.6667, 1.0, 0.4917], ["Si", 0.8333, 0.3333, 0.4917], ["Si", 0.0, 0.6667, 0.4917], ["Si", 0.0, 0.1667, 0.4917], ["C", 0.1667, 0.6667, 0.4778], ["C", 0.3333, 0.0, 0.4778], ["C", 0.1667, 0.1667, 0.4778], ["C", 0.3333, 0.5, 0.4778], ["C", 0.5, 0.8333, 0.4778], ["C", 0.5, 0.3333, 0.4778], ["C", 0.6667, 0.6667, 0.4778], ["C", 0.8333, 0.0, 0.4778], ["C", 0.6667, 0.1667, 0.4778], ["C", 0.8333, 0.5, 0.4778], ["C", 0.0, 0.8333, 0.4778], ["C", 0.0, 0.3333, 0.4778], ["Si", 0.1667, 0.6667, 0.4364], ["Si", 0.3333, 0.0, 0.4364], ["Si", 0.1667, 0.1667, 0.4364], ["Si", 0.3333, 0.5, 0.4364], ["Si", 0.5, 0.8333, 0.4364], ["Si", 0.5, 0.3333, 0.4364], ["Si", 0.6667, 0.6667, 0.4364], ["Si", 0.8333, 0.0, 0.4364], ["Si", 0.6667, 0.1667, 0.4364], ["Si", 0.8333, 0.5, 0.4364], ["Si", 0.0, 0.8333, 0.4364], ["Si", 0.0, 0.3333, 0.4364], ["C", 1.0, 0.5, 0.4226], ["C", 0.1667, 0.8333, 0.4226], ["C", 0.0, 0.0, 0.4226], ["C", 0.1667, 0.3333, 0.4226], ["C", 0.3333, 0.6667, 0.4226], ["C", 0.3333, 0.1667, 0.4226], ["C", 0.5, 0.5, 0.4226], ["C", 0.6667, 0.8333, 0.4226], ["C", 0.5, 1.0, 0.4226], ["C", 0.6667, 0.3333, 0.4226], ["C", 0.8333, 0.6667, 0.4226], ["C", 0.8333, 0.1667, 0.4226], ["Si", 1.0, 0.5, 0.381], ["Si", 0.1667, 0.8333, 0.381], ["Si", 0.0, 0.0, 0.381], ["Si", 0.1667, 0.3333, 0.381], ["Si", 0.3333, 0.6667, 0.381], ["Si", 0.3333, 0.1667, 0.381], ["Si", 0.5, 0.5, 0.381], ["Si", 0.6667, 0.8333, 0.381], ["Si", 0.5, 1.0, 0.381], ["Si", 0.6667, 0.3333, 0.381], ["Si", 0.8333, 0.6667, 0.381], ["Si", 0.8333, 0.1667, 0.381], ["C", 0.1667, 0.6667, 0.3672], ["C", 0.3333, 0.0, 0.3672], ["C", 0.1667, 0.1667, 0.3672], ["C", 0.3333, 0.5, 0.3672], ["C", 0.5, 0.8333, 0.3672], ["C", 0.5, 0.3333, 0.3672], ["C", 0.6667, 0.6667, 0.3672], ["C", 0.8333, 0.0, 0.3672], ["C", 0.6667, 0.1667, 0.3672], ["C", 0.8333, 0.5, 0.3672], ["C", 0.0, 0.8333, 0.3672], ["C", 0.0, 0.3333, 0.3672], ["H", 0.1667, 0.6667, 0.3436], ["H", 0.3333, 0.0, 0.3436], ["H", 0.1667, 0.1667, 0.3436], ["H", 0.3333, 0.5, 0.3436], ["H", 0.5, 0.8333, 0.3436], ["H", 0.5, 0.3333, 0.3436], ["H", 0.6667, 0.6667, 0.3436], ["H", 0.8333, 0.0, 0.3436], ["H", 0.6667, 0.1667, 0.3436], ["H", 0.8333, 0.5, 0.3436], ["H", 0.0, 0.8333, 0.3436], ["H", 0.0, 0.3333, 0.3436], ["Si", 0.0022, 0.5032, 0.9993], ["Si", 0.1651, 0.8349, 0.0009], ["Si", 0.0072, 0.0104, 0.0007], ["Si", 0.1683, 0.3376, 0.0011], ["Si", 0.3357, 0.6698, 0.0012], ["Si", 0.3335, 0.1707, 0.0003], ["Si", 0.5001, 0.5068, 0.9994], ["Si", 0.6701, 0.8363, 0.9987], ["Si", 0.501, 0.0025, 0.0008], ["Si", 0.6664, 0.336, 0.9982], ["Si", 0.8325, 0.6657, 0.9984], ["Si", 0.8344, 0.165, 0.9999], ["C", 0.1674, 0.6696, 0.0138], ["C", 0.3334, 0.0035, 0.0138], ["C", 0.1714, 0.1732, 0.0147], ["C", 0.334, 0.5028, 0.0147], ["C", 0.5036, 0.8372, 0.0136], ["C", 0.5006, 0.3372, 0.0124], ["C", 0.668, 0.6691, 0.0131], ["C", 0.8357, 0.0006, 0.0139], ["C", 0.6677, 0.1696, 0.0131], ["C", 0.8337, 0.5006, 0.0129], ["C", 0.9989, 0.836, 0.0129], ["C", 0.0004, 0.3352, 0.0134], ["Si", 0.1664, 0.6669, 0.0554], ["Si", 0.3333, 0.0007, 0.0556], ["Si", 0.1677, 0.1679, 0.056], ["Si", 0.3336, 0.5004, 0.0557], ["Si", 0.5011, 0.8341, 0.0553], ["Si", 0.5002, 0.3342, 0.0549], ["Si", 0.667, 0.6672, 0.0549], ["Si", 0.8334, 0.9996, 0.0553], ["Si", 0.6671, 0.1676, 0.055], ["Si", 0.8332, 0.4999, 0.0548], ["Si", 0.9991, 0.8333, 0.055], ["Si", 0.9999, 0.3338, 0.0552], ["C", 0.1667, 0.5, 0.0691], ["C", 0.3333, 0.8333, 0.0691], ["C", 0.1667, 1.0, 0.0691], ["C", 0.3333, 0.3333, 0.0691], ["C", 0.5, 0.6667, 0.0691], ["C", 0.5, 0.1667, 0.0691], ["C", 0.6667, 0.5, 0.0691], ["C", 0.8333, 0.8333, 0.0691], ["C", 0.6667, 1.0, 0.0691], ["C", 0.8333, 0.3333, 0.0691], ["C", 0.0, 0.6667, 0.0691], ["C", 0.0, 0.1667, 0.0691], ["Si", 0.1667, 0.5, 0.1107], ["Si", 0.3333, 0.8333, 0.1107], ["Si", 0.1667, 1.0, 0.1107], ["Si", 0.3333, 0.3333, 0.1107], ["Si", 0.5, 0.6667, 0.1107], ["Si", 0.5, 0.1667, 0.1107], ["Si", 0.6667, 0.5, 0.1107], ["Si", 0.8333, 0.8333, 0.1107], ["Si", 0.6667, 1.0, 0.1107], ["Si", 0.8333, 0.3333, 0.1107], ["Si", 0.0, 0.6667, 0.1107], ["Si", 0.0, 0.1667, 0.1107], ["C", 0.1667, 0.6667, 0.1246], ["C", 0.3333, 0.0, 0.1246], ["C", 0.1667, 0.1667, 0.1246], ["C", 0.3333, 0.5, 0.1246], ["C", 0.5, 0.8333, 0.1246], ["C", 0.5, 0.3333, 0.1246], ["C", 0.6667, 0.6667, 0.1246], ["C", 0.8333, 0.0, 0.1246], ["C", 0.6667, 0.1667, 0.1246], ["C", 0.8333, 0.5, 0.1246], ["C", 0.0, 0.8333, 0.1246], ["C", 0.0, 0.3333, 0.1246], ["Si", 0.1667, 0.6667, 0.1661], ["Si", 0.3333, 0.0, 0.1661], ["Si", 0.1667, 0.1667, 0.1661], ["Si", 0.3333, 0.5, 0.1661], ["Si", 0.5, 0.8333, 0.1661], ["Si", 0.5, 0.3333, 0.1661], ["Si", 0.6667, 0.6667, 0.1661], ["Si", 0.8333, 0.0, 0.1661], ["Si", 0.6667, 0.1667, 0.1661], ["Si", 0.8333, 0.5, 0.1661], ["Si", 0.0, 0.8333, 0.1661], ["Si", 0.0, 0.3333, 0.1661], ["C", 1.0, 0.5, 0.1798], ["C", 0.1667, 0.8333, 0.1798], ["C", 0.0, 0.0, 0.1798], ["C", 0.1667, 0.3333, 0.1798], ["C", 0.3333, 0.6667, 0.1798], ["C", 0.3333, 0.1667, 0.1798], ["C", 0.5, 0.5, 0.1798], ["C", 0.6667, 0.8333, 0.1798], ["C", 0.5, 1.0, 0.1798], ["C", 0.6667, 0.3333, 0.1798], ["C", 0.8333, 0.6667, 0.1798], ["C", 0.8333, 0.1667, 0.1798], ["Si", 1.0, 0.5, 0.2214], ["Si", 0.1667, 0.8333, 0.2214], ["Si", 0.0, 0.0, 0.2214], ["Si", 0.1667, 0.3333, 0.2214], ["Si", 0.3333, 0.6667, 0.2214], ["Si", 0.3333, 0.1667, 0.2214], ["Si", 0.5, 0.5, 0.2214], ["Si", 0.6667, 0.8333, 0.2214], ["Si", 0.5, 1.0, 0.2214], ["Si", 0.6667, 0.3333, 0.2214], ["Si", 0.8333, 0.6667, 0.2214], ["Si", 0.8333, 0.1667, 0.2214], ["C", 0.1667, 0.6667, 0.2353], ["C", 0.3333, 0.0, 0.2353], ["C", 0.1667, 0.1667, 0.2353], ["C", 0.3333, 0.5, 0.2353], ["C", 0.5, 0.8333, 0.2353], ["C", 0.5, 0.3333, 0.2353], ["C", 0.6667, 0.6667, 0.2353], ["C", 0.8333, 0.0, 0.2353], ["C", 0.6667, 0.1667, 0.2353], ["C", 0.8333, 0.5, 0.2353], ["C", 0.0, 0.8333, 0.2353], ["C", 0.0, 0.3333, 0.2353], ["H", 0.1667, 0.6667, 0.2588], ["H", 0.3333, 0.0, 0.2588], ["H", 0.1667, 0.1667, 0.2588], ["H", 0.3333, 0.5, 0.2588], ["H", 0.5, 0.8333, 0.2588], ["H", 0.5, 0.3333, 0.2588], ["H", 0.6667, 0.6667, 0.2588], ["H", 0.8333, 0.0, 0.2588], ["H", 0.6667, 0.1667, 0.2588], ["H", 0.8333, 0.5, 0.2588], ["H", 0.0, 0.8333, 0.2588], ["H", 0.0, 0.3333, 0.2588], ["O", 0.3225, 0.1568, 0.9619], ["O", 0.0177, 0.3606, 0.8937], ["La", 0.565, 0.4196, 0.9213], ["Al", 0.0887, 0.2935, 0.7196], ["La", 0.6145, 0.9283, 0.6776], ["La", 0.9504, 0.8225, 0.6787], ["O", 0.9657, 0.945, 0.7854], ["O", 0.1764, 0.2169, 0.855], ["Al", 0.3294, 0.9988, 0.9495], ["Al", 0.6058, 0.158, 0.8758], ["La", 0.8863, 0.3928, 0.6825], ["O", 0.2345, 0.7626, 0.8585], ["O", 0.3387, 0.6606, 0.9656], ["O", 0.4916, 0.7387, 0.8718], ["O", 0.5038, 0.4991, 0.6361], ["O", 0.397, 0.7242, 0.6992], ["O", 0.7554, 0.8918, 0.8937], ["O", 0.011, 0.5093, 0.6369], ["O", 0.5092, 0.0151, 0.8513], ["La", 0.6876, 0.1176, 0.8081], ["Al", 0.6642, 0.7555, 0.8669], ["O", 0.4676, 0.3556, 0.7519], ["N", 0.6653, 0.3419, 0.642], ["Al", 0.3128, 0.0197, 0.785], ["Al", 0.823, 0.5035, 0.8037], ["Al", 0.9942, 0.1664, 0.6567], ["O", 0.5058, 0.0099, 0.6377], ["O", 0.4881, 0.5147, 0.9634], ["O", 0.5164, 0.2588, 0.8784], ["O", 0.8331, 0.154, 0.9646], ["O", 0.6554, 0.1043, 0.9078], ["O", 0.4206, 0.7695, 0.8143], ["Al", 0.8558, 0.8096, 0.8124], ["La", 0.1241, 0.6737, 0.9226], ["Al", 0.3267, 0.5041, 0.9445], ["O", 0.1525, 0.3217, 0.6405], ["O", 0.8867, 0.093, 0.8255], ["N", 0.065, 0.4476, 0.7264], ["La", 0.376, 0.5212, 0.6758], ["Al", 0.1502, 0.6776, 0.6524], ["O", 0.1732, 0.8466, 0.9644], ["O", 0.6744, 0.8407, 0.9625], ["O", 0.7857, 0.4267, 0.7295], ["O", 0.1554, 0.8304, 0.6367], ["N", 0.3301, 0.3662, 0.9171], ["La", 0.8382, 0.312, 0.9331], ["La", 0.5343, 0.8653, 0.9255], ["O", 0.7961, 0.6442, 0.7927], ["O", 0.7751, 0.25, 0.857], ["La", 0.677, 0.6026, 0.7398], ["O", 0.8874, 0.5111, 0.8931], ["O", 0.1675, 0.8359, 0.78], ["O", 0.5619, 0.1349, 0.69], ["La", 0.2003, 0.6966, 0.7258], ["La", 0.4848, 0.3389, 0.8305], ["O", 0.2462, 0.0647, 0.7507], ["Al", 0.1895, 0.2011, 0.9396], ["O", 0.089, 0.0774, 0.9104], ["O", 0.0084, 0.5075, 0.9633], ["N", 0.0626, 0.6671, 0.6869], ["La", 0.1561, 0.6449, 0.8132], ["La", 0.8893, 0.859, 0.9329], ["La", 0.575, 0.2043, 0.739], ["O", 0.6947, 0.6119, 0.8771], ["Al", 0.6534, 0.5011, 0.6538], ["O", 0.181, 0.3407, 0.9642], ["O", 0.4785, 0.0404, 0.778], ["O", 0.3558, 0.1618, 0.6398], ["La", 0.9284, 0.1233, 0.8748], ["La", 0.1968, 0.9933, 0.8726], ["O", 0.9063, 0.5512, 0.8393], ["O", 0.9515, 0.8235, 0.845], ["O", 0.6176, 0.5303, 0.6895], ["O", 0.9565, 0.498, 0.782], ["Al", 0.9332, 0.4197, 0.8638], ["O", 0.9624, 0.8145, 0.7309], ["O", 0.6591, 0.3362, 0.962], ["O", 0.8441, 0.1706, 0.6391], ["O", 0.6886, 0.784, 0.8281], ["O", 0.996, 0.0122, 0.6402], ["O", 0.0359, 0.044, 0.9653], ["O", 0.8145, 0.6543, 0.6388], ["Al", 0.53, 0.6927, 0.804], ["O", 0.3064, 0.6661, 0.639], ["O", 0.6129, 0.7478, 0.7691], ["O", 0.3188, 0.9418, 0.9135], ["O", 0.8313, 0.6618, 0.9626], ["Al", 0.2875, 0.2484, 0.7413], ["O", 0.6651, 0.3359, 0.8041], ["La", 0.8316, 0.9948, 0.7431], ["Al", 0.9041, 0.3822, 0.7509], ["Al", 0.5113, 0.1647, 0.655], ["O", 0.3034, 0.611, 0.915], ["O", 0.0098, 0.7878, 0.8976], ["Al", 0.4191, 0.8274, 0.851], ["O", 0.2656, 0.325, 0.7082], ["O", 0.4824, 0.9988, 0.9645], ["O", 0.1137, 0.2196, 0.7538], ["O", 0.076, 0.4276, 0.8385], ["O", 0.4242, 0.5095, 0.8173], ["O", 0.2924, 0.1181, 0.8132], ["O", 0.6545, 0.8238, 0.6387], ["Al", 0.0675, 0.9024, 0.7606], ["Al", 0.8855, 0.6593, 0.8703], ["N", 0.7866, 0.1852, 0.7584], ["La", 0.2697, 0.465, 0.8747], ["La", 0.1046, 0.214, 0.8071], ["N", 0.9468, 0.1622, 0.6951], ["O", 0.74, 0.8344, 0.7051]]}, "structure_after_r2scan": {"lattice_angstrom": [[9.228, 5.328, 0.0], [-9.228, 5.328, 0.0], [0.0, 0.0, 45.491]], "sites_fractional": [["Si", 0.9987, 0.4983, 0.6009], ["Si", 0.1645, 0.8351, 0.6013], ["Si", 0.9979, 0.9995, 0.6028], ["Si", 0.1634, 0.3303, 0.6039], ["Si", 0.3278, 0.6664, 0.6028], ["Si", 0.3363, 0.1656, 0.6041], ["Si", 0.4977, 0.4983, 0.6002], ["Si", 0.6637, 0.8304, 0.603], ["Si", 0.4986, 0.998, 0.6018], ["Si", 0.6673, 0.3339, 0.6034], ["Si", 0.8298, 0.6642, 0.6019], ["Si", 0.8318, 0.1657, 0.6029], ["C", 0.1644, 0.6671, 0.5878], ["C", 0.3325, 0.9995, 0.5884], ["C", 0.1677, 0.1659, 0.5901], ["C", 0.3291, 0.4988, 0.5898], ["C", 0.4971, 0.8306, 0.5891], ["C", 0.4994, 0.332, 0.5883], ["C", 0.6651, 0.6659, 0.5879], ["C", 0.8312, 0.9987, 0.5891], ["C", 0.6664, 0.1666, 0.5891], ["C", 0.8324, 0.4993, 0.5885], ["C", 0.9962, 0.833, 0.5891], ["C", 0.999, 0.3313, 0.5887], ["Si", 0.1666, 0.667, 0.5468], ["Si", 0.3332, 0.0001, 0.5471], ["Si", 0.1673, 0.1667, 0.5478], ["Si", 0.3319, 0.4995, 0.5474], ["Si", 0.4992, 0.8326, 0.5473], ["Si", 0.4999, 0.3324, 0.5471], ["Si", 0.6668, 0.6669, 0.5468], ["Si", 0.8328, 0.9997, 0.5474], ["Si", 0.6669, 0.167, 0.5474], ["Si", 0.8327, 0.4995, 0.547], ["Si", 0.9989, 0.8333, 0.5472], ["Si", 0.9998, 0.3326, 0.5472], ["C", 0.1667, 0.5, 0.5333], ["C", 0.3333, 0.8333, 0.5333], ["C", 0.1667, 1.0, 0.5333], ["C", 0.3333, 0.3333, 0.5333], ["C", 0.5, 0.6667, 0.5333], ["C", 0.5, 0.1667, 0.5333], ["C", 0.6667, 0.5, 0.5333], ["C", 0.8333, 0.8333, 0.5333], ["C", 0.6667, 1.0, 0.5333], ["C", 0.8333, 0.3333, 0.5333], ["C", 0.0, 0.6667, 0.5333], ["C", 0.0, 0.1667, 0.5333], ["Si", 0.1667, 0.5, 0.4917], ["Si", 0.3333, 0.8333, 0.4917], ["Si", 0.1667, 1.0, 0.4917], ["Si", 0.3333, 0.3333, 0.4917], ["Si", 0.5, 0.6667, 0.4917], ["Si", 0.5, 0.1667, 0.4917], ["Si", 0.6667, 0.5, 0.4917], ["Si", 0.8333, 0.8333, 0.4917], ["Si", 0.6667, 1.0, 0.4917], ["Si", 0.8333, 0.3333, 0.4917], ["Si", 0.0, 0.6667, 0.4917], ["Si", 0.0, 0.1667, 0.4917], ["C", 0.1667, 0.6667, 0.4778], ["C", 0.3333, 0.0, 0.4778], ["C", 0.1667, 0.1667, 0.4778], ["C", 0.3333, 0.5, 0.4778], ["C", 0.5, 0.8333, 0.4778], ["C", 0.5, 0.3333, 0.4778], ["C", 0.6667, 0.6667, 0.4778], ["C", 0.8333, 0.0, 0.4778], ["C", 0.6667, 0.1667, 0.4778], ["C", 0.8333, 0.5, 0.4778], ["C", 0.0, 0.8333, 0.4778], ["C", 0.0, 0.3333, 0.4778], ["Si", 0.1667, 0.6667, 0.4364], ["Si", 0.3333, 0.0, 0.4364], ["Si", 0.1667, 0.1667, 0.4364], ["Si", 0.3333, 0.5, 0.4364], ["Si", 0.5, 0.8333, 0.4364], ["Si", 0.5, 0.3333, 0.4364], ["Si", 0.6667, 0.6667, 0.4364], ["Si", 0.8333, 0.0, 0.4364], ["Si", 0.6667, 0.1667, 0.4364], ["Si", 0.8333, 0.5, 0.4364], ["Si", 0.0, 0.8333, 0.4364], ["Si", 0.0, 0.3333, 0.4364], ["C", 1.0, 0.5, 0.4226], ["C", 0.1667, 0.8333, 0.4226], ["C", 0.0, 0.0, 0.4226], ["C", 0.1667, 0.3333, 0.4226], ["C", 0.3333, 0.6667, 0.4226], ["C", 0.3333, 0.1667, 0.4226], ["C", 0.5, 0.5, 0.4226], ["C", 0.6667, 0.8333, 0.4226], ["C", 0.5, 1.0, 0.4226], ["C", 0.6667, 0.3333, 0.4226], ["C", 0.8333, 0.6667, 0.4226], ["C", 0.8333, 0.1667, 0.4226], ["Si", 1.0, 0.5, 0.381], ["Si", 0.1667, 0.8333, 0.381], ["Si", 0.0, 0.0, 0.381], ["Si", 0.1667, 0.3333, 0.381], ["Si", 0.3333, 0.6667, 0.381], ["Si", 0.3333, 0.1667, 0.381], ["Si", 0.5, 0.5, 0.381], ["Si", 0.6667, 0.8333, 0.381], ["Si", 0.5, 1.0, 0.381], ["Si", 0.6667, 0.3333, 0.381], ["Si", 0.8333, 0.6667, 0.381], ["Si", 0.8333, 0.1667, 0.381], ["C", 0.1667, 0.6667, 0.3672], ["C", 0.3333, 0.0, 0.3672], ["C", 0.1667, 0.1667, 0.3672], ["C", 0.3333, 0.5, 0.3672], ["C", 0.5, 0.8333, 0.3672], ["C", 0.5, 0.3333, 0.3672], ["C", 0.6667, 0.6667, 0.3672], ["C", 0.8333, 0.0, 0.3672], ["C", 0.6667, 0.1667, 0.3672], ["C", 0.8333, 0.5, 0.3672], ["C", 0.0, 0.8333, 0.3672], ["C", 0.0, 0.3333, 0.3672], ["H", 0.1667, 0.6667, 0.3436], ["H", 0.3333, 0.0, 0.3436], ["H", 0.1667, 0.1667, 0.3436], ["H", 0.3333, 0.5, 0.3436], ["H", 0.5, 0.8333, 0.3436], ["H", 0.5, 0.3333, 0.3436], ["H", 0.6667, 0.6667, 0.3436], ["H", 0.8333, 0.0, 0.3436], ["H", 0.6667, 0.1667, 0.3436], ["H", 0.8333, 0.5, 0.3436], ["H", 0.0, 0.8333, 0.3436], ["H", 0.0, 0.3333, 0.3436], ["Si", 0.0019, 0.5004, 0.9993], ["Si", 0.1645, 0.832, 0.0008], ["Si", 0.0066, 0.008, 0.0008], ["Si", 0.168, 0.3346, 0.0011], ["Si", 0.3354, 0.6671, 0.0008], ["Si", 0.3339, 0.1674, 0.0005], ["Si", 0.5003, 0.5041, 0.9996], ["Si", 0.6708, 0.834, 0.9989], ["Si", 0.5016, 0.9996, 0.0009], ["Si", 0.667, 0.3327, 0.9984], ["Si", 0.8313, 0.6619, 0.9987], ["Si", 0.8347, 0.1634, 0.0003], ["C", 0.1676, 0.6674, 0.0137], ["C", 0.3335, 0.0006, 0.0138], ["C", 0.1717, 0.1707, 0.0148], ["C", 0.3338, 0.5005, 0.0146], ["C", 0.5033, 0.8343, 0.0135], ["C", 0.5008, 0.3348, 0.0124], ["C", 0.6677, 0.6667, 0.0133], ["C", 0.8358, 0.999, 0.0141], ["C", 0.6676, 0.167, 0.0133], ["C", 0.8339, 0.498, 0.0131], ["C", 0.9987, 0.8337, 0.0129], ["C", 0.001, 0.3334, 0.0136], ["Si", 0.1664, 0.6665, 0.0553], ["Si", 0.3332, 0.0002, 0.0555], ["Si", 0.1678, 0.1676, 0.0559], ["Si", 0.3334, 0.5, 0.0556], ["Si", 0.501, 0.8335, 0.0552], ["Si", 0.5002, 0.3337, 0.0548], ["Si", 0.6669, 0.6668, 0.0549], ["Si", 0.8334, 0.9992, 0.0553], ["Si", 0.667, 0.167, 0.055], ["Si", 0.8332, 0.4993, 0.0548], ["Si", 0.999, 0.8329, 0.0549], ["Si", 0.0001, 0.3335, 0.0552], ["C", 0.1667, 0.5, 0.0691], ["C", 0.3333, 0.8333, 0.0691], ["C", 0.1667, 1.0, 0.0691], ["C", 0.3333, 0.3333, 0.0691], ["C", 0.5, 0.6667, 0.0691], ["C", 0.5, 0.1667, 0.0691], ["C", 0.6667, 0.5, 0.0691], ["C", 0.8333, 0.8333, 0.0691], ["C", 0.6667, 1.0, 0.0691], ["C", 0.8333, 0.3333, 0.0691], ["C", 0.0, 0.6667, 0.0691], ["C", 0.0, 0.1667, 0.0691], ["Si", 0.1667, 0.5, 0.1107], ["Si", 0.3333, 0.8333, 0.1107], ["Si", 0.1667, 1.0, 0.1107], ["Si", 0.3333, 0.3333, 0.1107], ["Si", 0.5, 0.6667, 0.1107], ["Si", 0.5, 0.1667, 0.1107], ["Si", 0.6667, 0.5, 0.1107], ["Si", 0.8333, 0.8333, 0.1107], ["Si", 0.6667, 1.0, 0.1107], ["Si", 0.8333, 0.3333, 0.1107], ["Si", 0.0, 0.6667, 0.1107], ["Si", 0.0, 0.1667, 0.1107], ["C", 0.1667, 0.6667, 0.1246], ["C", 0.3333, 0.0, 0.1246], ["C", 0.1667, 0.1667, 0.1246], ["C", 0.3333, 0.5, 0.1246], ["C", 0.5, 0.8333, 0.1246], ["C", 0.5, 0.3333, 0.1246], ["C", 0.6667, 0.6667, 0.1246], ["C", 0.8333, 0.0, 0.1246], ["C", 0.6667, 0.1667, 0.1246], ["C", 0.8333, 0.5, 0.1246], ["C", 0.0, 0.8333, 0.1246], ["C", 0.0, 0.3333, 0.1246], ["Si", 0.1667, 0.6667, 0.1661], ["Si", 0.3333, 0.0, 0.1661], ["Si", 0.1667, 0.1667, 0.1661], ["Si", 0.3333, 0.5, 0.1661], ["Si", 0.5, 0.8333, 0.1661], ["Si", 0.5, 0.3333, 0.1661], ["Si", 0.6667, 0.6667, 0.1661], ["Si", 0.8333, 0.0, 0.1661], ["Si", 0.6667, 0.1667, 0.1661], ["Si", 0.8333, 0.5, 0.1661], ["Si", 0.0, 0.8333, 0.1661], ["Si", 0.0, 0.3333, 0.1661], ["C", 1.0, 0.5, 0.1798], ["C", 0.1667, 0.8333, 0.1798], ["C", 0.0, 0.0, 0.1798], ["C", 0.1667, 0.3333, 0.1798], ["C", 0.3333, 0.6667, 0.1798], ["C", 0.3333, 0.1667, 0.1798], ["C", 0.5, 0.5, 0.1798], ["C", 0.6667, 0.8333, 0.1798], ["C", 0.5, 1.0, 0.1798], ["C", 0.6667, 0.3333, 0.1798], ["C", 0.8333, 0.6667, 0.1798], ["C", 0.8333, 0.1667, 0.1798], ["Si", 1.0, 0.5, 0.2214], ["Si", 0.1667, 0.8333, 0.2214], ["Si", 0.0, 0.0, 0.2214], ["Si", 0.1667, 0.3333, 0.2214], ["Si", 0.3333, 0.6667, 0.2214], ["Si", 0.3333, 0.1667, 0.2214], ["Si", 0.5, 0.5, 0.2214], ["Si", 0.6667, 0.8333, 0.2214], ["Si", 0.5, 1.0, 0.2214], ["Si", 0.6667, 0.3333, 0.2214], ["Si", 0.8333, 0.6667, 0.2214], ["Si", 0.8333, 0.1667, 0.2214], ["C", 0.1667, 0.6667, 0.2353], ["C", 0.3333, 0.0, 0.2353], ["C", 0.1667, 0.1667, 0.2353], ["C", 0.3333, 0.5, 0.2353], ["C", 0.5, 0.8333, 0.2353], ["C", 0.5, 0.3333, 0.2353], ["C", 0.6667, 0.6667, 0.2353], ["C", 0.8333, 0.0, 0.2353], ["C", 0.6667, 0.1667, 0.2353], ["C", 0.8333, 0.5, 0.2353], ["C", 0.0, 0.8333, 0.2353], ["C", 0.0, 0.3333, 0.2353], ["H", 0.1667, 0.6667, 0.2588], ["H", 0.3333, 0.0, 0.2588], ["H", 0.1667, 0.1667, 0.2588], ["H", 0.3333, 0.5, 0.2588], ["H", 0.5, 0.8333, 0.2588], ["H", 0.5, 0.3333, 0.2588], ["H", 0.6667, 0.6667, 0.2588], ["H", 0.8333, 0.0, 0.2588], ["H", 0.6667, 0.1667, 0.2588], ["H", 0.8333, 0.5, 0.2588], ["H", 0.0, 0.8333, 0.2588], ["H", 0.0, 0.3333, 0.2588], ["O", 0.3232, 0.1506, 0.962], ["O", 0.0159, 0.3384, 0.8931], ["La", 0.5609, 0.4047, 0.9224], ["Al", 0.0861, 0.2765, 0.7181], ["La", 0.6066, 0.9183, 0.6773], ["La", 0.9412, 0.8195, 0.6785], ["O", 0.9694, 0.934, 0.7862], ["O", 0.1738, 0.1976, 0.8553], ["Al", 0.331, 0.9926, 0.9497], ["Al", 0.611, 0.1423, 0.8755], ["La", 0.8775, 0.3871, 0.6815], ["O", 0.2392, 0.751, 0.8593], ["O", 0.3381, 0.6562, 0.9651], ["O", 0.4938, 0.7199, 0.8723], ["O", 0.5037, 0.498, 0.6363], ["O", 0.3886, 0.7145, 0.6989], ["O", 0.7555, 0.8722, 0.8948], ["O", 0.0098, 0.5071, 0.6369], ["O", 0.5186, 0.9968, 0.8514], ["La", 0.6913, 0.1039, 0.8071], ["Al", 0.666, 0.7363, 0.8678], ["O", 0.4686, 0.3487, 0.7517], ["N", 0.6653, 0.3384, 0.6418], ["Al", 0.3159, 0.0062, 0.7852], ["Al", 0.8291, 0.4896, 0.8023], ["Al", 0.9927, 0.1581, 0.6564], ["O", 0.5048, 0.0076, 0.6378], ["O", 0.4876, 0.5094, 0.9635], ["O", 0.5167, 0.2381, 0.8792], ["O", 0.8357, 0.1548, 0.965], ["O", 0.6685, 0.0929, 0.907], ["O", 0.4193, 0.7467, 0.815], ["Al", 0.8605, 0.7947, 0.8126], ["La", 0.1323, 0.6676, 0.9227], ["Al", 0.3268, 0.4957, 0.9445], ["O", 0.1509, 0.3176, 0.6408], ["O", 0.8886, 0.0807, 0.8248], ["N", 0.0588, 0.4298, 0.7229], ["La", 0.3707, 0.5121, 0.6758], ["Al", 0.1477, 0.674, 0.6528], ["O", 0.1724, 0.8425, 0.9642], ["O", 0.6776, 0.8369, 0.9627], ["O", 0.7871, 0.4178, 0.7307], ["O", 0.1545, 0.8269, 0.6372], ["N", 0.3306, 0.3545, 0.9177], ["La", 0.8416, 0.3066, 0.9326], ["La", 0.5373, 0.8572, 0.9259], ["O", 0.8073, 0.6339, 0.7918], ["O", 0.7765, 0.2395, 0.8558], ["La", 0.679, 0.5919, 0.7399], ["O", 0.9048, 0.5046, 0.8923], ["O", 0.1691, 0.8245, 0.779], ["O", 0.5617, 0.1314, 0.6902], ["La", 0.188, 0.6811, 0.7259], ["La", 0.4951, 0.3239, 0.8311], ["O", 0.2489, 0.06, 0.7523], ["Al", 0.1872, 0.1913, 0.9403], ["O", 0.092, 0.0671, 0.9107], ["O", 0.0077, 0.502, 0.9633], ["N", 0.0529, 0.6591, 0.6871], ["La", 0.1577, 0.6386, 0.8137], ["La", 0.8951, 0.8491, 0.9335], ["La", 0.5752, 0.1971, 0.7399], ["O", 0.7007, 0.5955, 0.8779], ["Al", 0.6521, 0.497, 0.6535], ["O", 0.1815, 0.3354, 0.9643], ["O", 0.4794, 0.0236, 0.7773], ["O", 0.3579, 0.1629, 0.6398], ["La", 0.9235, 0.1046, 0.8748], ["La", 0.2012, 0.9835, 0.8728], ["O", 0.9066, 0.5348, 0.8386], ["O", 0.9587, 0.8081, 0.8448], ["O", 0.621, 0.5214, 0.6895], ["O", 0.965, 0.4828, 0.7811], ["Al", 0.9384, 0.4061, 0.8629], ["O", 0.9646, 0.8178, 0.7307], ["O", 0.6607, 0.3285, 0.9622], ["O", 0.8451, 0.1686, 0.6393], ["O", 0.6928, 0.7657, 0.8289], ["O", 0.9955, 0.007, 0.6394], ["O", 0.0354, 0.0402, 0.9654], ["O", 0.812, 0.6502, 0.6385], ["Al", 0.5316, 0.6723, 0.8055], ["O", 0.3049, 0.663, 0.6393], ["O", 0.6113, 0.7252, 0.7705], ["O", 0.3256, 0.9332, 0.9141], ["O", 0.8272, 0.6537, 0.9631], ["Al", 0.289, 0.2416, 0.7412], ["O", 0.6692, 0.3231, 0.8018], ["La", 0.8323, 0.9816, 0.7426], ["Al", 0.9063, 0.3676, 0.7498], ["Al", 0.5111, 0.1619, 0.655], ["O", 0.3041, 0.597, 0.9146], ["O", 0.013, 0.7774, 0.898], ["Al", 0.4224, 0.8094, 0.8514], ["O", 0.2656, 0.3129, 0.7075], ["O", 0.4837, 0.9935, 0.9646], ["O", 0.1163, 0.2148, 0.7535], ["O", 0.0832, 0.4192, 0.8383], ["O", 0.4296, 0.4905, 0.8197], ["O", 0.3006, 0.1006, 0.8149], ["O", 0.6574, 0.8238, 0.6387], ["Al", 0.0705, 0.8957, 0.7608], ["Al", 0.8928, 0.647, 0.8703], ["N", 0.7873, 0.1717, 0.7574], ["La", 0.2706, 0.4476, 0.8741], ["La", 0.11, 0.1989, 0.8074], ["N", 0.9472, 0.1344, 0.695], ["O", 0.7284, 0.8196, 0.7056]]}, "definitions": "The barrier for holes is the channel's valence edge less the insulator's, and that for electrons is the insulator's conduction edge less the channel's. By our own rule, the glass's valence edge passes over one filled level for every 20 anions, which in oxides usually puts it 0.2 to 0.7 eV under the highest, and with nitrogen can put it further. Its conduction edge passes over up to as many empty levels that are spread over fewer than ten atoms.", "run_times": ["r²SCAN and HSE06 on the channel's crystal (8 atoms): 8 s on 16 vCPUs (Intel Xeon).", "melt, quench and vibrations of the glass with PET-MAD, 6 runs (107 atoms): 2,384 to 3,358 s each on 4 vCPUs (AMD EPYC).", "r²SCAN relaxation of the glass in the DFT code, 6 runs (107 atoms): 308 to 1,019 s each on 16 vCPUs (AMD EPYC, Intel Xeon).", "levels of the glass in the DFT code, once with HSE06 and twice with dielectric-dependent PBE0, 6 runs (107 atoms): 234 to 487 s each on 16 vCPUs (AMD EPYC, Intel Xeon).", "melt and quench of the insulator on the channel with PET-MAD, 10 runs (277 atoms): 1,356 to 2,266 s each on 16 vCPUs (AMD EPYC).", "r²SCAN relaxation of the stack in the DFT code, 10 runs (373 atoms): 287 to 717 s each on 16 vCPUs (AMD EPYC, Intel Xeon)."]}